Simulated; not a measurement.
{"material": "amorphous Hf₈₇Lu₁₃ oxynitride with 31% N", "nominal_atomic_percent": {"Hf": 32.52, "Lu": 4.86, "N": 19.41, "O": 43.21}, "how_its_cells_were_made": "The learned potential PET-MAD-S 1.6 cooled 6 melts of about 99 atoms (starting temperature 4100 to 4500 K) at 90 to 300 K/ps, with its pressure corrected to DFT's, to 45% of their starting temperature, and then to 300 K in a few ps. VASP, in r²SCAN+rVV10 without spin, then relaxed each glass's atoms and volume at 0 K. Springs kept the hot anions from pairing. So fast a quench leaves more disorder than a real glass has, and the composition may really crystallise or unmix.", "cell": "Number 5 of 5. One cell's values scatter about the glass's.", "atoms_in_the_cell": {"Hf": 32, "Lu": 5, "N": 19, "O": 43}, "structure": {"method": "A learned potential's quench, last relaxed in r²SCAN+rVV10 by our DFT code.", "cubic_cell_side_angstrom": 10.835, "positions_angstrom": {"Hf": [[5.1, 2.02, 3.94], [7.39, 10.07, 4.42], [6.13, 5.3, 8.48], [2.71, 9.69, 0.51], [9.31, 5.6, 4.65], [8.19, 2.25, 3.86], [0.97, 10.72, 7.23], [4.37, 1.81, 9.52], [5.72, 10.7, 1.58], [4.36, 5.13, 0.92], [2.86, 4.66, 4.0], [2.8, 10.12, 3.8], [7.28, 5.07, 2.38], [7.6, 10.78, 9.68], [10.4, 1.44, 10.35], [9.56, 5.24, 10.2], [6.75, 2.13, 7.25], [8.78, 8.16, 7.63], [7.29, 2.95, 10.43], [3.1, 7.2, 9.48], [10.71, 8.85, 10.01], [4.65, 10.12, 6.71], [5.88, 8.3, 9.22], [1.85, 3.79, 9.81], [3.29, 2.14, 6.58], [10.12, 2.67, 7.34], [3.41, 6.89, 6.25], [0.34, 5.76, 7.3], [10.58, 10.41, 1.97], [2.75, 2.17, 1.63], [5.93, 4.9, 5.24], [10.53, 3.56, 1.83]], "Lu": [[8.02, 8.22, 1.07], [5.09, 7.85, 3.42], [0.98, 7.04, 1.85], [10.45, 8.66, 4.72], [0.52, 1.65, 4.39]], "N": [[1.07, 2.56, 0.45], [6.2, 1.14, 10.71], [3.89, 9.31, 2.21], [7.36, 6.13, 4.29], [9.11, 4.13, 3.22], [4.96, 1.21, 7.57], [2.92, 2.83, 8.47], [1.64, 7.97, 10.68], [4.13, 3.46, 5.28], [8.23, 1.74, 8.63], [6.55, 3.53, 3.81], [9.22, 3.21, 0.28], [8.54, 8.85, 9.56], [6.86, 0.84, 3.0], [0.08, 4.21, 8.71], [3.8, 0.59, 5.13], [0.69, 10.52, 0.1], [0.06, 1.18, 8.46], [5.12, 6.38, 9.93]], "O": [[1.4, 3.32, 3.23], [8.98, 0.17, 0.4], [10.83, 9.11, 7.9], [7.03, 4.07, 6.73], [2.72, 5.49, 10.44], [2.07, 6.72, 7.84], [0.12, 5.29, 0.89], [4.34, 8.18, 7.66], [9.45, 1.95, 5.48], [9.92, 1.55, 2.71], [1.2, 2.06, 6.35], [10.09, 8.45, 1.11], [10.47, 6.78, 3.59], [7.87, 4.7, 9.34], [4.34, 6.11, 4.54], [3.99, 3.55, 2.62], [5.78, 3.3, 8.98], [1.59, 0.64, 2.68], [10.19, 4.42, 6.11], [0.84, 10.43, 5.19], [5.63, 6.29, 2.04], [6.91, 1.15, 5.46], [9.93, 7.02, 6.23], [9.2, 9.73, 3.39], [2.82, 10.51, 7.64], [1.07, 9.03, 2.91], [4.22, 1.0, 2.47], [6.42, 9.34, 0.09], [3.72, 3.26, 0.15], [1.87, 5.62, 5.58], [2.81, 5.87, 2.31], [6.74, 9.05, 2.67], [8.64, 9.34, 5.95], [8.32, 6.14, 0.89], [6.23, 4.06, 0.9], [3.35, 0.71, 0.1], [4.84, 5.62, 6.97], [5.77, 9.19, 5.17], [10.07, 6.75, 8.84], [6.41, 9.92, 8.08], [4.03, 8.97, 10.03], [7.08, 7.07, 7.93], [3.17, 8.54, 5.08]]}}, "density": {"method": "The volume that VASP's r²SCAN+rVV10 gave after the learned potential's quench.", "known_error": "It was 4% from the measured density (root mean square) in 45 oxide glasses and dense films.", "g_per_cm3": 9.84}, "thermal_conductivity": {"method": "Calculated by the harmonic theory of Allen and Feldman, in r²SCAN+rVV10 without spin, by our plane-wave PAW DFT code. That relaxed the cell's atoms again at its volume, to 0.003 eV/Å, and found its force constants by perturbation theory, at 500 eV and Γ. They were interpolated to 4×4×4 wavevectors, with the long-ranged forces of the Born charges. A mode's diffusivity sums its couplings to the others by the heat flux, and we gave that sum's delta function a Gaussian's standard deviation of 1.1 meV, which is four spacings of the lower half of the modes. The modes have Bose–Einstein statistics, and the structure is frozen at every temperature. Anharmonicity, the long free paths of sound waves, any electrons' heat and a film's interfaces are left out.", "known_error": "It usually reads low, and it failed its check on films. For about 55 bulk oxide glasses at room temperature, it gave a median 0.8 of the measured value, and 0.65 to 1.1 for eight in ten. About a quarter of those were measured as diffusivities, which we multiplied by our own heat capacities. For 19 oxide and nitride films the median was 0.8 too, but that range was 0.5 to 1.6, and it predicted the changes between one laboratory's films no better than assuming none. In–Zn and In–Ga–Zn oxides read 0.45 to 0.75, and no oxide of Hf or Zr could be checked. Other temperatures are nearly unchecked, and the cold values can be much lower still, as Si₃N₄'s was at 100 K.", "at_300_k_w_per_m_k": 0.816, "along_x_y_and_z_at_300_k_w_per_m_k": [0.79, 0.78, 0.877], "by_temperature_w_per_m_k": {"100 K": 0.429, "150 K": 0.572, "200 K": 0.68, "250 K": 0.759, "300 K": 0.816, "400 K": 0.887, "500 K": 0.926, "600 K": 0.95}}, "dielectric_response": {"method": "Perturbation theory in r²SCAN+rVV10 by our DFT code, on a shifted 2×2×2 mesh, with the ions' part from the harmonic modes at Γ. One soft mode can dominate that part in a cell.", "known_error": "These weren't themselves checked against measurements. In 356 oxide cells both constants were a median 2% above those of a method in VASP, whose static constant erred by about 25% against measured oxides. That one was 1.6 to 1.8 times too high for five of nine films with much La or Zr, and only 0.4 to 0.6 of the four highest measured constants, those of Nb₂O₅, SrTa₂O₆, LaLuO₃ and a bismuth borate.", "electronic_dielectric_constant": 5.26, "static_dielectric_constant": 25.2, "mean_born_charges_e": {"Hf": 4.86, "Lu": 3.92, "N": -3.23, "O": -2.65}}, "notes_on_the_results": {"remarks": ["2 of the 6 melts showed Bragg peaks at first, and ended amorphous only when cooled again, faster.", "One melt gave no relaxation. The relaxation stalled."]}, "run_times": ["r²SCAN+rVV10 relaxation, perturbation theory with a field and Allen–Feldman sums in our DFT code (99 atoms): 864 s on 16 vCPUs (AMD EPYC)."]}